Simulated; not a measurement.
{"formula": "SrLa2Te3", "space_group": "Immm", "property": "electric field gradients and quadrupole couplings", "method": {"name": "r²SCAN+rVV10", "program": "dft", "known_error": "In our tests on 74 crystals, 83 quadrupole couplings of various elements lay typically 10% from the measured ones, and within 25% four times in five, though small ones can be far off."}, "notes": ["The gradients are for atoms at rest. Vzz is the tensor's principal value of largest size. A coupling is the size of eQVzz/h, for the isotope's tabulated quadrupole moment Q (Stone, IAEA, INDC(NDS)-0833, 2021). A site's number counts its element's sites in the structure's order.", "Spin–orbit coupling is left out, which can move the gradients at and beside Te. In our tests it moved some heavy elements' by next to nothing, and Bi's in Bi₂Se₃ by over half."], "caution": "Some of these results are doubtful; see the notes after them.", "structure": {"cell": {"a": 4.582, "b": 6.514, "c": 13.874}, "sites": [["Sr", "2a", 0, 0, 0], ["La", "4i", 0, 0, 0.3348], ["Te", "2d", 0.5, 0, 0.5], ["Te", "4j", 0.5, 0, 0.1676]], "relaxed_in": "r²SCAN+rVV10", "starting_structure": "a calculated one from the Alexandria database"}, "values": {"sites": {"Sr": {"Vzz_1e21_V_per_m2": -0.5, "asymmetry": 0.24, "isotope": "87Sr", "quadrupole_coupling_size_MHz": 3.69, "highest_NQR_line_MHz": 0.612}, "La": {"Vzz_1e21_V_per_m2": 0.97, "asymmetry": 0.45, "Vzz_axis": "along b (towards a neighbouring Te)", "isotope": "139La", "quadrupole_coupling_size_MHz": 4.84, "highest_NQR_line_MHz": 1.02}, "Te1": {"Vzz_1e21_V_per_m2": -1.59, "asymmetry": 0.71}, "Te2": {"Vzz_1e21_V_per_m2": 0.86, "asymmetry": 0.39}}}, "ground_state": {"method": "r²SCAN+rVV10", "program": "dft", "energy_above_hull_meV_per_atom": 33, "magnetic_order": "none"}, "notes_on_the_results": {"notes": ["At Sr, Te1 and Te2, a coarser mesh of k-points may change the gradient by up to a quarter, or by 0.04 × 10²¹ V/m² where it is small.", "The remaining notes are on the crystal's structure and ground state.", "Another structure of this formula, one from OQMD in space group P-3m1, lies 18 meV per atom below the crystal."]}, "run_times": {"this_property": ["r²SCAN+rVV10 single point with electric field gradients, 2 runs (6 atoms): 12 s (960 k-points) and 30 s (1,944 k-points) on 16 vCPUs."]}}